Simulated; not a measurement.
{"formula": "Fr2FeS2", "space_group": "Ibam", "property": "relaxed structure and formation energy", "method": {"name": "r²SCAN+rVV10", "program": "dft", "known_error": "On compounds with a large volume per atom in our tests, it missed measured formation enthalpies by 0.06 eV per atom and volumes by 1.7% on average."}, "notes": ["DFT took every step of the relaxation. No distortion of lower symmetry was looked for, except any that an order of spins or orbitals brings, so the crystal may be unstable against one.", "The values with spin–orbit coupling rest on a further run, with no atom moved and the spins started along c. All the others leave it out.", "The hull is built from a list of measured and predicted phases of these elements, in the same method. Most of those were relaxed by a learned potential and then loosely by DFT, which in a few left the potential's cell as it was.", "Our list of phases has no other structure of this formula, so none was compared.", "Nearly all the compounds of Fr from which the hull is built are copies of like elements' compounds, so a missing competing phase is likelier than usual.", "Francium has no stable isotope, so this crystal is radioactive.", "r²SCAN's large moments can open a gap in a chalcogenide or pnictide of Fe, Co or Ni that is really a metal, as FeSe is, though a real gap may also be over twice as wide.", "r²SCAN+rVV10 can choose the wrong magnetic order, or give one to a crystal that really has none.", "r²SCAN puts the magnetic metals Cr, Fe and Co too low in energy beside many of their compounds, so this crystal's energy above the hull may be too high."], "caution": "Some of these results are doubtful; see the notes after them.", "structure": {"cell": {"a": 7.419, "b": 14.098, "c": 6.217}, "sites": [["Fr", "8j", 0.1659, 0.3476, 0], ["Fe", "4a", 0, 0, 0.25], ["S", "8j", 0.1682, 0.0896, 0]], "relaxed_in": "r²SCAN+rVV10", "before_relaxation": {"source": "a guess, made by putting other elements into another crystal's structure, with its cell estimated from like compounds, by learned potentials and a fit to DFT's volumes", "space_group": "Ibam", "cell": {"a": 7.541, "b": 14.065, "c": 6.274}, "sites": [["Fr", "8j", 0.1617, 0.3515, 0], ["Fe", "4a", 0, 0, 0.25], ["S", "8j", 0.1667, 0.0916, 0]]}}, "values": {"formation_energy_eV_per_atom": -1.062, "energy_above_hull_meV_per_atom": 24, "band_gap_eV": 0.96, "gap_is_direct": false, "least_direct_gap_eV": 0.98, "density_g_per_cm3": 5.78, "volume_Å3_per_atom": 32.51, "magnetic_order": "ferromagnetic", "kind_of_order_is_decided_in_this_method": false, "net_moment_μB_per_formula_unit": 4.0, "formation_energy_with_spin_orbit_eV_per_atom": -1.067, "band_gap_with_spin_orbit_eV": 0.96, "dimensions_of_bonding": 3, "is_polar": false, "nearest_neighbours_Å": {"Fe–S": 2.36, "Fr–S": 3.46}, "neighbours": {"Fr": "6 S at 3.46 to 3.83 Å and 2 Fe at 3.63 Å", "Fe": "4 S at 2.36 Å [FeS₄ tetrahedron, angles 98 to 116°]", "S": "2 Fe at 2.36 Å (82° apart) and 6 Fr at 3.46 to 3.83 Å"}, "shortest_distances_of_other_pairs_Å": {"Fe–Fe": 3.11, "Fr–Fr": 3.96}, "lowest_mixture_of_other_formulas": [{"formula": "Fr3FeS3", "space_group": "Cmce", "share_of_atoms": 0.933, "formation_energy_eV_per_atom": -1.164, "structure_is_by_analogy": true}, {"formula": "Fe", "share_of_atoms": 0.067}], "energy_above_that_mixture_meV_per_atom": 24}, "notes_on_the_results": {"notes": ["Through its 4 S, Fe shares edges with 2 Fe. That count leaves out Fr.", "The formation energy is relative to bcc Fr (a calculated form, as the solid has never been made), ferromagnetic bcc Fe and orthorhombic S₈.", "The relaxed crystal is itself among the listed phases, one built by analogy.", "The magnetic order is undecided, since the lowest states are too close to rank with confidence.", "The gap depends on the order: in r²SCAN+rVV10 and on the same k-points, another state, with opposed spins and no net moment, has a gap that is 0.09 eV wider.", "The band gap is indirect, from Γ to the zone-boundary point k = (0, 1, 0). Both edges of the gap belong to the minority spin. The least direct gap within one spin lies at the zone-boundary point k = (0, 1, 0). Here k is in the reciprocal axes of the conventional cell."]}, "run_times": {"relaxation_and_ground_state": ["r²SCAN+rVV10 single point, 7 runs (10 atoms): from 45 s (72 k-points, light settings) to 2.0 min (72 k-points, spin-polarised, light settings) on 4 vCPUs (Intel Xeon), summing to 10 min.", "r²SCAN+rVV10 single point, 10 runs (spin-polarised): from 27 s (20 atoms, 36 k-points, light settings) to 2.1 min (40 atoms, 16 k-points, light settings) on 16 vCPUs (Intel Xeon), summing to 9.5 min.", "r²SCAN+rVV10 relaxation (10 atoms, 72 k-points, spin-polarised, 6 steps): 2.0 min on 16 vCPUs (Intel Xeon).", "r²SCAN+rVV10 single point with band energies, 3 runs (10 atoms, spin-polarised): from 38 s (128 k-points, bands at 8 k-points) to 59 s (128 k-points, bands at 91 k-points) on 16 vCPUs (Intel Xeon), summing to 2.5 min.", "r²SCAN+rVV10+SOC single point with band energies (10 atoms, 48 k-points, bands at 16 k-points): 2.2 min on 16 vCPUs (Intel Xeon).", "Together these used 5.0 vCPU-hours."]}}